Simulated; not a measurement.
{"formula": "MnCo4Al5", "space_group": "P4/mmm", "property": "altermagnetism and spin splitting", "method": {"name": "r²SCAN", "program": "dft", "known_error": "Its classing of a given order agreed with a second analysis for all 137 antiferromagnets in our tests, so it is as sure as the calculated order and structure."}, "notes": ["The remaining notes are on the crystal's structure and ground state.", "r²SCAN puts the magnetic metals Cr, Fe and Co too low in energy beside many of their compounds, so one that has been made can seem unstable, most of all where that element is among its competing phases.", "r²SCAN can give a metal moments that are too large, or that the real one lacks, and can choose the wrong order."], "values": {"is_altermagnet": false, "largest_spin_moment_within_a_sphere_μB": 2.74}, "structure": {"cell": {"a": 2.855, "c": 14.416}, "sites": [["Mn", "1a", 0, 0, 0], ["Co", "2g", 0, 0, 0.2081], ["Co", "2g", 0, 0, 0.403], ["Al", "1d", 0.5, 0.5, 0.5], ["Al", "2h", 0.5, 0.5, 0.1136], ["Al", "2h", 0.5, 0.5, 0.306]], "relaxed_in": "r²SCAN", "starting_structure": "a calculated one from the Alexandria database"}, "ground_state": {"method": "r²SCAN", "program": "dft", "energy_above_hull_meV_per_atom": 10, "magnetic_order": "antiferromagnetic"}, "notes_on_the_results": {"notes": ["In the calculated order, spins are opposed in all of the Co2–Co2 pairs at 2.80 Å and in all of the Co1–Co2 pairs at 2.81 Å. An element's sites are numbered as they come in the structure. The real crystal's pattern can be another.", "It isn't an altermagnet, since a translation takes one spin's atoms to the other's, which makes the two spins' bands the same at every k-point. None of the orders that were searched is one."]}}